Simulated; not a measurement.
{"material": "amorphous SiO₂/largely crystalline HfO₂ with an oxide layer of 75% V and 25% Ti", "family": "dipole layers between amorphous silica and largely crystalline hafnia", "design": {"dopant": "V", "codopant": "Ti", "share": 25}, "added_cations_1e14_per_cm2": {"Ti": 1.81, "V": 5.44}, "method": "Learned potentials made this structure. NEP89 quenched the two films, and PET-MAD relaxed them, and then, with every mass set to 25 u, melted the middle of the stack at 5000 K, held it at 3200 K for 4.5 ps, cooled it to 1400 K in 9 ps and then to 100 K, and relaxed it. r²SCAN at 500 eV (PAW, Γ point, dipole correction) then relaxed it for up to 12 steps, towards 0.12 eV/Å. Atoms tagged 0 stayed where the potentials put them, and those tagged 2 moved as one body. The undoped stacks' and crystalline oxides' values were calculated beforehand in the DFT code, with the same PAW files. A threshold shift is the vacuum step of a blank, which is the same stack with a layer of HfO₂, less this stack's.", "check_against_measurements": "This method missed its check: for six elements, differences between mean shifts were 0.32 V off, where 0.25 was allowed and predicting no change gives 0.44. That supports a large change's direction, and not its size. The other quantities are unchecked. Measured with Ti alone, in other stacks: about +0.25 V for 1 nm of its oxide (Maeng et al., Applied Physics Letters 96, 082905, 2010). No measured shift was compared for V.", "limits": "There is no silicon channel, gate metal or fixed charge, and the layer was put at the interface by hand. The potentials have no explicit long-range electrostatics. PET-MAD's energies favour large dipoles more than r²SCAN's do, so it probably exaggerates differences between layers. The slab's free faces can set its gap. The melt's height is fixed by an assumed volume for each oxide, which the added thickness mostly repeats.", "note": "This is one small glass. Its step scatters from glass to glass by 0.6 to 1.2 V, depending on the layer, so only the mean of many is a prediction. A state's shares are as the DFT code divides it among the atoms, and another division would give other shares.", "zero_of_the_shifts": "The blank only adds HfO₂ to HfO₂, which should shift nothing, yet its vacuum step lies 0.26 ± 0.05 V from that of the stack with no layer, for an unknown cause. So the zero of these shifts is unsure by about that much, and those from the blank were mostly more negative than the measured ones. This layer's mean shift is negative from the blank and positive from the stack with no layer, so the calculation doesn't show which way it moves a threshold.", "threshold_shift_of_all_cells_V": {"mean": -0.222, "standard_error": 0.061, "cells": 125, "mean_from_the_stack_with_no_layer": 0.061}, "r2SCAN": {"vacuum_step_hafnia_less_silica_eV": -0.739, "slab_gap_eV": 2.071, "highest_filled_state_shares": {"O": 0.94, "Si": 0.0, "Hf": 0.05, "V": 0.0, "Ti": 0.0}, "lowest_empty_state_shares": {"O": 0.26, "Si": 0.0, "Hf": 0.02, "V": 0.71, "Ti": 0.01}, "threshold_shift_V": -0.811, "largest_force_left_eV_per_angstrom": 0.078, "dopants": {"Ti": {"effective_coordination_number": 4.3, "oxygen_bond_angstrom": 1.885, "share_of_its_oxygens_on_Si": 0.0, "share_of_its_oxygens_on_Hf": 0.8}, "V": {"effective_coordination_number": 3.73, "oxygen_bond_angstrom": 1.71, "share_of_its_oxygens_on_Si": 0.33, "share_of_its_oxygens_on_Hf": 0.33}}, "Si_O_Si_bridges": 43, "oxygens_on_one_Si": 10, "O_O_bonds": 0}, "structure_from_the_learned_potentials": {"cell_angstrom": [10.5, 10.5, 30.0], "elements": "O O Si O O O O O O O Si O O O Si Si O O Si Si O O Si Si O O Si O Si Si O Si Si Si Si Si O Si Si O Si O Si O O O O O Si O O O O O O Si O O O O O O O Si O O Si O O O O O Hf O O Hf O O O O O Hf Hf Hf O Hf O O O O Hf O O O Hf O O Hf Hf O O O O O O O Hf O O O Hf Hf Hf O O O O O O O O Hf O O O Hf Hf Hf O Hf O Hf O O Hf O O O O Hf Hf Hf O O O V O O O O O O O O V O V O O O O V Ti O V O V O O Ti O", "tags": "010111010010110100001001011111000111000000000101000011110111110111111000211212212211112222212211112211211212211121122121221121121222211211221221111111111111111111111111111", "positions_angstrom": [[8.918, 8.432, 8.511], [3.082, 0.608, 12.155], [9.775, 1.052, 7.277], [7.947, 10.036, 10.217], [10.464, 8.526, 10.518], [5.506, 0.227, 11.094], [4.837, 8.443, 8.109], [10.178, 5.864, 10.24], [6.283, 1.078, 8.724], [0.777, 1.049, 6.69], [8.153, 8.127, 13.037], [5.702, 6.305, 5.68], [0.561, 0.777, 11.432], [4.887, 6.682, 10.097], [7.134, 6.383, 6.552], [1.572, 0.815, 12.72], [3.78, 4.45, 5.425], [2.109, 9.531, 5.565], [1.842, 8.138, 6.406], [5.511, 2.351, 8.079], [6.702, 8.841, 13.253], [2.535, 3.349, 7.379], [4.111, 5.93, 6.076], [9.547, 4.389, 10.383], [6.579, 3.515, 7.856], [10.324, 8.864, 16.024], [0.436, 1.623, 10.041], [3.806, 5.098, 11.923], [5.349, 7.988, 13.141], [8.869, 8.709, 10.122], [4.159, 5.885, 7.7], [8.142, 3.76, 7.578], [2.794, 3.078, 8.948], [0.706, 5.651, 13.549], [2.36, 5.18, 11.233], [0.399, 7.072, 11.087], [8.94, 2.442, 6.978], [2.239, 0.499, 6.263], [9.228, 8.556, 6.92], [8.087, 7.658, 6.151], [5.133, 6.892, 8.543], [8.111, 5.044, 6.553], [3.501, 2.99, 6.114], [4.367, 2.756, 9.148], [4.866, 2.257, 6.604], [0.01, 3.112, 10.465], [2.849, 6.98, 5.757], [8.687, 4.359, 11.778], [3.508, 9.333, 8.438], [3.264, 0.193, 7.544], [6.653, 6.576, 8.095], [2.259, 8.384, 7.975], [8.261, 7.817, 11.406], [1.981, 6.741, 10.904], [1.307, 4.683, 12.373], [4.057, 10.086, 11.378], [0.204, 7.961, 6.463], [2.376, 4.343, 9.86], [7.358, 4.337, 15.715], [5.829, 6.567, 12.507], [4.247, 8.739, 12.237], [1.268, 10.423, 14.042], [8.663, 4.085, 9.089], [6.787, 0.646, 10.218], [3.374, 9.692, 9.979], [7.452, 1.942, 10.921], [5.176, 5.697, 11.339], [1.917, 1.8, 9.415], [6.628, 3.235, 13.232], [9.102, 10.183, 6.668], [2.8, 1.732, 5.332], [9.939, 0.973, 8.897], [10.321, 8.043, 24.241], [5.028, 10.231, 21.054], [1.594, 2.647, 20.819], [6.82, 2.795, 24.244], [1.555, 5.202, 21.039], [1.573, 4.088, 24.616], [3.32, 1.32, 22.854], [1.597, 7.885, 20.996], [10.319, 9.294, 22.658], [3.32, 2.794, 24.242], [3.529, 3.469, 17.239], [10.341, 9.043, 20.542], [1.554, 10.434, 21.017], [8.809, 6.5, 19.17], [8.571, 1.649, 24.668], [3.32, 6.571, 22.856], [6.822, 6.57, 22.856], [8.569, 9.338, 24.616], [8.571, 5.458, 23.143], [8.547, 0.051, 20.962], [10.321, 6.572, 22.852], [1.569, 1.647, 24.666], [1.493, 1.182, 19.422], [9.074, 6.067, 16.674], [3.132, 7.268, 19.178], [10.304, 3.814, 20.488], [3.321, 8.044, 24.243], [5.07, 1.648, 24.667], [3.249, 4.763, 18.924], [2.626, 8.379, 16.67], [10.32, 1.321, 22.855], [2.303, 0.555, 16.392], [6.924, 5.703, 19.235], [5.071, 6.898, 24.668], [4.926, 6.233, 18.811], [6.82, 9.293, 22.659], [10.32, 4.045, 22.661], [2.922, 10.017, 18.908], [6.776, 9.217, 20.569], [8.639, 1.144, 19.153], [6.822, 8.043, 24.243], [0.109, 7.623, 19.09], [8.688, 5.2, 20.998], [5.066, 4.089, 24.616], [8.567, 4.09, 24.618], [4.872, 10.044, 16.852], [6.821, 1.321, 22.856], [3.113, 2.231, 18.76], [8.573, 6.897, 24.668], [5.07, 0.208, 23.143], [8.518, 7.972, 20.592], [3.948, 5.369, 16.637], [3.32, 4.044, 22.658], [3.473, 3.595, 20.569], [6.715, 4.068, 20.548], [1.569, 0.208, 23.14], [4.945, 5.248, 20.934], [5.07, 5.458, 23.143], [5.07, 9.338, 24.616], [8.569, 0.209, 23.143], [6.82, 4.043, 22.66], [7.589, 2.118, 17.538], [3.458, 8.883, 20.555], [1.568, 9.338, 24.614], [7.03, 10.204, 18.793], [5.245, 2.728, 20.594], [3.321, 9.292, 22.658], [10.321, 2.794, 24.244], [3.324, 6.884, 15.618], [1.57, 5.458, 23.143], [1.569, 6.898, 24.668], [5.469, 7.545, 17.384], [1.483, 2.236, 13.592], [8.594, 5.534, 15.238], [4.695, 7.684, 14.554], [8.154, 6.834, 14.101], [7.964, 7.932, 17.982], [1.864, 6.182, 14.526], [10.368, 2.348, 18.972], [9.19, 9.26, 13.571], [10.134, 1.185, 15.614], [10.48, 5.196, 19.066], [7.178, 3.448, 11.771], [6.107, 4.485, 10.839], [9.453, 9.897, 15.233], [7.877, 9.78, 15.955], [10.3, 10.39, 19.016], [5.089, 2.561, 16.159], [1.897, 2.964, 16.096], [6.506, 3.212, 16.846], [6.746, 8.957, 17.312], [5.68, 3.974, 18.136], [1.26, 1.558, 15.231], [0.063, 6.898, 12.684], [3.272, 9.877, 17.172], [10.029, 4.905, 14.411], [5.31, 7.886, 20.142], [1.514, 6.5, 19.693], [8.304, 2.764, 20.302]]}, "structure_after_r2SCAN": {"cell_angstrom": [10.5, 10.5, 30.0], "elements": "O O Si O O O O O O O Si O O O Si Si O O Si Si O O Si Si O O Si O Si Si O Si Si Si Si Si O Si Si O Si O Si O O O O O Si O O O O O O Si O O O O O O O Si O O Si O O O O O Hf O O Hf O O O O O Hf Hf Hf O Hf O O O O Hf O O O Hf O O Hf Hf O O O O O O O Hf O O O Hf Hf Hf O O O O O O O O Hf O O O Hf Hf Hf O Hf O Hf O O Hf O O O O Hf Hf Hf O O O V O O O O O O O O V O V O O O O V Ti O V O V O O Ti O", "tags": "010111010010110100001001011111000111000000000101000011110111110111111000211212212211112222212211112211211212211121122121221121121222211211221221111111111111111111111111111", "positions_angstrom": [[8.918, 8.432, 8.511], [2.998, 0.485, 12.22], [9.775, 1.052, 7.277], [7.92, 10.025, 10.215], [10.521, 8.579, 10.445], [5.453, 0.296, 11.088], [4.837, 8.443, 8.109], [10.206, 5.896, 10.243], [6.283, 1.078, 8.724], [0.777, 1.049, 6.69], [8.234, 8.228, 12.918], [5.702, 6.305, 5.68], [0.504, 0.794, 11.392], [4.92, 6.671, 10.092], [7.134, 6.383, 6.552], [1.482, 0.839, 12.693], [3.78, 4.45, 5.425], [2.109, 9.531, 5.565], [1.842, 8.138, 6.406], [5.511, 2.351, 8.079], [6.785, 8.96, 12.988], [2.535, 3.349, 7.379], [4.111, 5.93, 6.076], [9.573, 4.421, 10.366], [6.579, 3.515, 7.856], [10.217, 9.155, 15.955], [0.436, 1.648, 10.017], [3.852, 5.119, 11.902], [5.472, 8.05, 13.006], [8.912, 8.743, 10.095], [4.159, 5.885, 7.7], [8.142, 3.76, 7.578], [2.794, 3.078, 8.948], [0.887, 5.862, 13.569], [2.408, 5.227, 11.212], [0.466, 7.13, 11.033], [8.94, 2.442, 6.978], [2.239, 0.499, 6.263], [9.228, 8.556, 6.92], [8.087, 7.658, 6.151], [5.133, 6.892, 8.543], [8.111, 5.044, 6.553], [3.501, 2.99, 6.114], [4.367, 2.756, 9.148], [4.866, 2.257, 6.604], [0.049, 3.152, 10.423], [2.849, 6.98, 5.757], [8.744, 4.354, 11.781], [3.508, 9.333, 8.438], [3.264, 0.193, 7.544], [6.653, 6.576, 8.095], [2.259, 8.384, 7.975], [8.356, 7.785, 11.325], [2.038, 6.77, 10.798], [1.379, 4.817, 12.4], [4.028, 10.088, 11.369], [0.204, 7.961, 6.463], [2.402, 4.342, 9.867], [7.4, 4.556, 15.571], [5.91, 6.585, 12.46], [4.285, 8.706, 12.148], [0.96, 10.604, 14.022], [8.663, 4.085, 9.089], [6.771, 0.653, 10.229], [3.352, 9.715, 9.965], [7.47, 1.938, 10.924], [5.231, 5.692, 11.331], [1.926, 1.796, 9.408], [6.732, 3.216, 13.264], [9.102, 10.183, 6.668], [2.8, 1.732, 5.332], [9.939, 0.973, 8.897], [10.054, 8.286, 23.869], [4.744, 10.496, 20.674], [1.331, 2.867, 20.464], [6.554, 3.038, 23.871], [1.31, 5.426, 20.661], [1.307, 4.331, 24.243], [3.054, 1.562, 22.481], [1.292, 8.136, 20.66], [10.052, 9.537, 22.285], [3.054, 3.036, 23.869], [3.451, 3.681, 16.948], [10.032, 9.303, 20.178], [1.324, 10.657, 20.624], [8.51, 6.725, 18.795], [8.304, 1.892, 24.295], [3.054, 6.813, 22.483], [6.555, 6.812, 22.483], [8.302, 9.581, 24.243], [8.304, 5.7, 22.77], [8.295, 0.281, 20.578], [10.055, 6.815, 22.479], [1.303, 1.89, 24.293], [1.278, 1.433, 19.048], [9.042, 6.355, 16.559], [2.797, 7.503, 18.803], [10.046, 4.045, 20.122], [3.054, 8.287, 23.87], [4.803, 1.89, 24.295], [3.141, 4.954, 18.592], [2.52, 8.834, 16.133], [10.053, 1.564, 22.482], [2.212, 1.02, 16.187], [6.62, 5.908, 18.802], [4.804, 7.14, 24.295], [4.658, 6.504, 18.578], [6.553, 9.536, 22.286], [10.053, 4.288, 22.289], [2.754, 10.26, 18.526], [6.482, 9.483, 20.207], [8.44, 1.369, 18.75], [6.555, 8.285, 23.87], [-0.218, 7.882, 18.752], [8.394, 5.431, 20.605], [4.8, 4.331, 24.244], [8.3, 4.332, 24.245], [4.772, 10.448, 16.436], [6.554, 1.563, 22.483], [2.937, 2.465, 18.455], [8.306, 7.14, 24.295], [4.804, 0.45, 22.77], [8.187, 8.223, 20.171], [4.119, 5.563, 16.505], [3.054, 4.287, 22.285], [3.22, 3.808, 20.248], [6.453, 4.256, 20.153], [1.302, 0.451, 22.768], [4.708, 5.488, 20.576], [4.804, 5.701, 22.771], [4.803, 9.581, 24.243], [8.302, 0.452, 22.77], [6.553, 4.286, 22.287], [7.518, 2.126, 17.003], [3.164, 9.147, 20.206], [1.302, 9.581, 24.241], [6.817, 10.418, 18.404], [4.97, 2.949, 20.371], [3.054, 9.535, 22.286], [10.054, 3.036, 23.871], [3.571, 7.21, 15.601], [1.303, 5.701, 22.771], [1.302, 7.14, 24.295], [4.999, 7.956, 17.132], [1.541, 2.343, 13.404], [8.653, 5.714, 15.14], [4.978, 7.861, 14.493], [8.189, 6.966, 13.985], [7.578, 8.099, 17.537], [2.091, 6.399, 14.485], [10.15, 2.595, 18.606], [9.257, 9.371, 13.393], [10.02, 1.538, 15.456], [10.215, 5.441, 18.734], [7.243, 3.439, 11.792], [6.157, 4.463, 10.867], [9.484, 10.158, 15.007], [7.83, 10.074, 15.622], [10.079, 10.629, 18.645], [4.966, 2.84, 15.772], [1.716, 3.403, 15.864], [6.432, 3.311, 16.511], [6.542, 9.294, 16.881], [5.723, 3.822, 17.952], [1.125, 1.952, 15.086], [0.22, 7.062, 12.651], [3.182, 10.225, 16.809], [10.172, 5.156, 14.426], [5.002, 8.135, 19.873], [1.189, 6.784, 19.373], [8.056, 2.987, 19.885]]}, "run_times": ["melt and quench of 2 cells with the learned potential PET-MAD, 64 runs (171 atoms): 2,806 to 5,474 s each on 4 vCPUs (AMD EPYC, Intel Xeon).", "r²SCAN relaxation, 127 runs (171 atoms): 115 to 875 s each on 16 vCPUs (AMD EPYC, Intel Xeon).", "HSE06 single point, 4 runs (171 atoms): 516 to 1,240 s each on 16 vCPUs (AMD EPYC, Intel Xeon)."]}